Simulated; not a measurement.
{"formula": "AgNiInF6", "space_group": "P-31c", "property": "effective masses", "method": {"name": "r²SCAN+U without spin–orbit coupling or phonons, as the bare bands' conductivity masses, averaged over each edge's carriers at 300 K", "program": "The DFT code and BoltzTraP2 26.3.1"}, "notes": ["A carrier's mass is the harmonic mean over directions.", "The distance to the next band is the least at one k-point, among the states within 0.1 eV of the edge.", "Spin–orbit coupling on its heavy atoms can change the masses markedly.", "The moments are held in their order, which a real crystal may have lost at 300 K. Another order, even of nearly the same energy, can halve or double a heavy mass.", "These masses can depend strongly on the U, and with the same U two codes differed by a quarter in one of our tests. Real carriers in such a crystal may hop as small polarons, which are left out.", "Coordinates of k are in the reciprocal axes of the conventional cell.", "The remaining notes are on the crystal's structure and ground state.", "In our tests on five chlorides and bromides, the gap in r²SCAN with a U was up to 1.5 eV too narrow. We have tested no fluoride, whose gap may be several eV too narrow.", "r²SCAN+U can choose the wrong magnetic order, or give one to a crystal that really has none."], "caution": "Some of these results are doubtful; see the notes after them.", "structure": {"cell": {"a": 5.473, "c": 10.052}, "sites": [["Ag", "2b", 0, 0, 0], ["Ni", "2c", "1/3", "2/3", 0.25], ["In", "2d", "2/3", "1/3", 0.25], ["F", "12i", 0.0103, 0.3723, 0.1417]], "relaxed_in": "r²SCAN+U (U = 2.4 eV on Ni)", "starting_structure": "a calculated one from the Alexandria database"}, "values": {"electron_mass_mₑ": 0.52, "electron_masses_by_direction_mₑ": {"in the ab plane": 0.51, "along c": 0.56}, "electron_density_of_states_mass_mₑ": 0.52, "effective_density_of_conduction_states_at_300_K_per_cm3": 9.4e+18, "conduction_bottom_at": "Γ", "distance_to_the_next_conduction_band_of_its_spin_eV": 1.3, "hole_mass_mₑ": 9.2, "hole_masses_by_direction_mₑ": {"in the ab plane": 11, "along c": 7.0}, "hole_density_of_states_mass_mₑ": 20, "effective_density_of_valence_states_at_300_K_per_cm3": 2.2e+21, "valence_top_at": "near k = (0.33, 0.33, 0.28)", "distance_to_the_next_valence_band_of_its_spin_eV": 0.0}, "ground_state": {"method": "r²SCAN+U", "program": "dft", "energy_above_hull_meV_per_atom": 39, "magnetic_order": "antiferromagnetic", "kind_of_order_is_decided_in_this_method": false}, "notes_on_the_results": {"notes": ["The valence band comes within 0.02 eV of its top at Γ too.", "The gap of these bands, 2.21 eV, is well under HSE06's, 3.74, but HSE06 can overstate the gaps of such compounds, so either may be the nearer.", "The remaining notes are on the crystal's structure and ground state.", "The magnetic order is undecided, since the lowest states are too close to rank with confidence.", "The gap depends on the order: in r²SCAN+U and on the same k-points, another state, with a net moment of 2.0 μB per formula unit, has a gap that is 0.06 eV narrower."], "on_the_method": {"known_error": "We have no test on magnets or on bands as narrow as its holes', whose masses depend strongly on the functional and the U, and whose real carriers often hop as small polarons."}}, "run_times": {"this_property": ["r²SCAN+U single point with band energies, 6 runs (18 atoms, 196 k-points, spin-polarised): from 20 s (bands at 1 k-point) to 92 s (bands at 320 k-points) on 16 vCPUs (AMD EPYC), summing to 5.2 min.", "BoltzTraP2, band interpolation and Boltzmann transport (18 atoms, 10 bands, 363 irreducible k-points): 6 s on 4 vCPUs (AMD EPYC).", "Together these used 83 vCPU-minutes."]}}